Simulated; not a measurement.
{"formula": "CsSrPS4", "space_group": "P2_1/m", "property": "refractive index and optical absorption", "method": {"name": "r²SCAN+rVV10 by independent particles, moved to HSE06's gap, without excitons, local fields, phonons or spin–orbit coupling", "program": "dft", "known_error": "In our tests on 54 crystals with direct gaps over 1.2 eV, it missed the refractive index measured below the gap by 3% on average, while Abbe numbers were about a quarter too high, and absorption near the edge was often only half the measured."}, "notes": ["The onsets share the error of HSE06's gap. In our tests on 150 semiconductors to which it gave 1 to 4 eV, HSE06 missed the measured gap by 0.3 eV on average, and was up to about 1 eV too narrow in ionic ones.", "Coordinates of k are in the reciprocal axes of the conventional cell.", "The remaining notes are on the crystal's structure and ground state.", "The gap in r²SCAN+rVV10 is typically 20 to 30% too narrow, by our tests."], "values": {"refractive_index_at_long_wavelengths": 2.04, "electronic_permittivity": 4.17, "refractive_index_at_589_nm": 2.1, "refractive_index_at_589_nm_by_polarisation": {"at 52° from c": 2.07, "along b": 2.11, "at 31° from a": 2.13}, "birefringence_at_long_wavelengths": 0.044, "birefringence_at_589_nm": 0.053, "abbe_number": 24, "onset_of_direct_absorption_at_1_per_μm_eV": 4.11, "onset_above_band_gap_eV": 0.5, "onset_of_direct_absorption_at_10_per_μm_eV": 5.0, "direct_absorption_at_589_nm_per_μm": 0, "efficiency_of_an_ideal_solar_cell_0.5_μm_thick_by_direct_absorption_percent": 0.0}, "structure": {"cell": {"a": 6.367, "b": 6.782, "c": 9.587, "beta": 110.55}, "sites": [["Cs", "2e", 0.1824, 0.25, 0.4154], ["Sr", "2e", 0.28, 0.25, 0.9664], ["P", "2e", 0.6758, 0.25, 0.8071], ["S", "2e", 0.851, 0.25, 0.0332], ["S", "2e", 0.8805, 0.25, 0.6862], ["S", "4f", 0.5257, 0.5058, 0.2368]], "relaxed_in": "r²SCAN+rVV10", "starting_structure": "a calculated one from the Alexandria database"}, "ground_state": {"method": "r²SCAN+rVV10", "program": "dft", "energy_above_hull_meV_per_atom": 0, "magnetic_order": "none"}, "notes_on_the_results": {"notes": ["Every transition is moved up by 0.74 eV, which makes the least direct gap 3.63 eV, as in HSE06. That is also its band gap, to within 0.02 eV.", "The transition across r²SCAN+rVV10's least direct gap, at the zone-boundary point k = (0.5, 0, 0), is forbidden or nearly so: its Kane energy 2|p|²/m is under 0.01 eV. The first transition at that point whose mean Kane energy is 1 eV or more lies 1.53 eV higher.", "Direct absorption that is under 1 per μm, but can still matter in a thick piece, begins at the least direct gap of 3.63 eV.", "Some polarisation reaches 1 per μm at 4.04 eV, and at 4.34 eV all of them do, a spread of 0.30 eV. The first polarisation lies along b and the last nearly perpendicular to the ab plane, 90° apart.", "Up to 11 eV, the mean ε₂, smoothed by 0.1 eV, has peaks of 6.4 at 7.6 eV and 6.8 at 8.7 eV."]}, "run_times": {"this_property": ["HSE06 single point with band energies (14 atoms, 24 k-points, bands at 4 k-points): 15 s on 16 vCPUs (AMD EPYC).", "r²SCAN+rVV10 single point with independent-particle optics (14 atoms, 54 k-points, 128 bands, k·p interpolation between the k-points): 1.7 min on 4 vCPUs (Intel Xeon).", "r²SCAN+rVV10 single point with independent-particle optics (14 atoms, 54 k-points, 1 k-point for the optics, 40 empty bands): 79 s on 4 vCPUs (Intel Xeon).", "Together these used 16 vCPU-minutes."]}}